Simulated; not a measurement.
{"formula": "BaPdCl5", "space_group": "Immm", "property": "magnetic ground state among collinear orders", "method": {"name": "r²SCAN+rVV10", "program": "dft", "known_error": "On insulators without a U in our tests, it told rightly whether a magnet has a net moment or is an antiferromagnet in 124 of 135, missed measured ordered moments by 0.4 μB on average, and gave an order to 9 of 22 that really have none. Its competing phases and elements may have used any of our builds. Put on one zero, their energies agreed within 0.13 meV per atom in nine of ten, but about one magnetic run in fifty ended in another state."}, "notes": ["The moments are spins alone, and a site's is that within a sphere whose radius is about 0.4 of its atom's shortest bond."], "caution": "Some of these results are doubtful; see the notes after them.", "structure": {"cell": {"a": 4.976, "b": 6.604, "c": 10.983}, "sites": [["Ba", "2a", 0, 0, 0], ["Pd", "2c", 0.5, 0.5, 0], ["Cl", "2d", 0.5, 0, 0.5], ["Cl", "8l", 0, 0.255, 0.3549]], "relaxed_in": "r²SCAN+rVV10", "starting_structure": "a calculated one from the Open Quantum Materials Database"}, "values": {"magnetic_order": "antiferromagnetic", "kind_of_order_is_decided_in_this_method": true, "net_moment_μB_per_formula_unit": 0.0, "site_moments_μB": {"Pd": [0.18, -0.18]}, "list_of_orders": [{"order": "the ground state's order (spins opposed in all of the Pd–Pd pairs at 4.97 Å and all at 6.60 Å)", "energy_meV_per_magnetic_atom": -12.1}, {"order": "spins opposed in all of the Pd–Pd pairs at 4.97 Å and none at 6.60 Å", "energy_meV_per_magnetic_atom": -5.9}, {"order": "no moments", "energy_meV_per_magnetic_atom": 0}]}, "ground_state": {"method": "r²SCAN+rVV10", "program": "dft", "energy_above_hull_meV_per_atom": 17}, "notes_on_the_results": {"notes": ["By their coarse meshes of k-points, the list's energies can be several meV off.", "Spins are opposed in all of the Pd–Pd pairs at 4.98 Å and in all at 6.60 Å. The spins form alternating (110) layers, 4.0 Å apart. The pairs that Cl bridges at over 140° are Pd–Cl–Pd at 4.98 Å (180°), all opposed.", "This is the lowest state found from ten collinear starts. The list's distances and energies, per Pd, are from rougher runs with fewer k-points, on the structure relaxed from parallel spins. With the two compared states relaxed and with the full k-points, this state lies 8.1 meV per Pd below the state without moments. In the list, the state at 0 is a metal.", "In r²SCAN+rVV10, a gap as narrow as this crystal's is often half the real one, or less."]}}